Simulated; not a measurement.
{"conductor": "Rh (fcc)", "boundary": "Σ3 (110) twist boundary", "disorientation_deg": 60.0, "series": ["The resistance of grain boundaries in Rh (fcc): twist on (110)", "The resistance of the Σ3 (110) twist boundary in cubic conductors"], "method": "Landauer transmission at zero bias between two semi-infinite perfect crystals, from plane-wave PAW DFT in our DFT code, in r²SCAN, PBEsol and LAK (the meta-GGA of Lebeda, Aschebrock and Kümmel), all on one structure. The junction's potential comes from a slab of 106 atoms, with about 15 Å or more of each crystal, k-points that span 38 Å or more, a Gaussian smearing of 0.1 eV and no search for lower electronic states. The program then solved that slab again with Fermi–Dirac occupations at 300 K, on k-points that it chose for an error of 1% in the resistance (108 inequivalent ones in r²SCAN, where the table of runs counts the first run's). Each crystal's potential comes from a bulk run of its own. The plane waves fade out smoothly around 450 eV in r²SCAN, 360 eV in PBEsol and 570 eV in LAK. The conductance per area, G, is averaged over the electrons' energies at 300 K, with the atoms at rest, and is summed over 767 inequivalent k-points in r²SCAN, which the program refined. With G₁ and G₂ the perfect crystals' ballistic conductances, the specific resistance is 1/G − (1/G₁ + 1/G₂)/2, a formula that takes the arriving electrons' directions to be randomised. 1 fΩ m² is 10⁻¹⁵ Ω m².", "structure_found_by": "The clean boundary is flat, ordered and at 0 K. 3,857 trials on interatomic potentials, ranked by the learned potential PET-MAD, proposed its forms. r²SCAN relaxed the best in a periodic bicrystal, whose boundaries are about 13 Å apart, and this is the lowest that ended soundly, or the simplest that ties with it. It was then set between two perfect crystals at r²SCAN's lattice, which were held at the offset of that bicrystal's grains, and r²SCAN relaxed the 18 Å between them again, in a slab with about 7 Å or more of each.", "tests": "On 15 ordered grain boundaries in 11 conductors, 25 Å of each crystal in the slab changed the resistance by at most 0.5%. Relaxing a region about 10 Å thicker around each of those boundaries changed its resistance by at most 2%. As a second code, SIESTA with TBtrans repeated 200 of our smaller ordered boundaries in PBEsol, on the same structures and by the same formula. Of those, 95 had a guest, and 183 were drawn at random. It gave no result on 2 more. Our DFT code's whole resistance differed from SIESTA's by a median 1.3%, and by at most 20%.", "lab_check": "This method missed its lab check. As a share of what measured polycrystals show for each boundary crossed, which is itself uncertain by up to twofold, the median resistance of clean coincidence boundaries was about 90% in Al, 20% in Cu and 20% in Ni. Against less certain measurements it was about 50% in Au and 80% in Mo. Aluminium's coherent twin resisted 9 times as much as in its one measurement, in each of two programs. Earlier studies by this method missed too, as real boundaries in bulk metals resisted more than the calculated ones.", "doubts": ["Some of these results are doubtful; see the notes after them."], "results": {"r²SCAN": {"specific_resistance_fOhm_m2": 0.435, "conductance_per_fOhm_m2": 1.155, "perfect_crystal's_ballistic_conductance_per_fOhm_m2": 2.32, "percent_of_channels_reflected": 50.3, "percent_that_must_reflect_for_want_of_a_channel_at_the_same_wavevector_of_this_cell": 9.0, "program's_estimate_of_the_k_sum's_error_in_the_conductance_percent": 0.8}, "PBEsol": {"specific_resistance_fOhm_m2": 0.453, "conductance_per_fOhm_m2": 1.128, "perfect_crystal's_ballistic_conductance_per_fOhm_m2": 2.31, "percent_of_channels_reflected": 51.1, "percent_that_must_reflect_for_want_of_a_channel_at_the_same_wavevector_of_this_cell": 9.0, "program's_estimate_of_the_k_sum's_error_in_the_conductance_percent": 0.9}, "LAK": {"specific_resistance_fOhm_m2": 0.415, "conductance_per_fOhm_m2": 1.188, "perfect_crystal's_ballistic_conductance_per_fOhm_m2": 2.34, "percent_of_channels_reflected": 49.3, "percent_that_must_reflect_for_want_of_a_channel_at_the_same_wavevector_of_this_cell": 9.0, "program's_estimate_of_the_k_sum's_error_in_the_conductance_percent": 0.8}}, "range_across_methods_as_percent_of_their_mean": 8.6, "resistivity_that_one_such_boundary_across_a_line_every_10_nm_would_add_uOhm_cm": {"r²SCAN": 4.35, "PBEsol": 4.53, "LAK": 4.15}, "copper_calculated_likewise": {"boundary": "Σ3 (110) twist boundary", "specific_resistance_fOhm_m2": {"r²SCAN": 0.117, "PBEsol": 0.118, "LAK": 0.121}, "this_boundary's_over_that": {"r²SCAN": 3.7, "PBEsol": 3.8, "LAK": 3.4}}, "the_boundary": {"about": "In r²SCAN, for the clean boundary in the periodic bicrystal. A bond joins atoms within 3.24 Å. An atom is disturbed if its neighbours lie, as a root mean square, over a tenth of the shortest bond from their places in either grain.", "lattice_constants_A": [3.801, 3.801, 3.801], "energy_J_m2": 1.226, "excess_volume_A3_per_A2": 0.32, "repeat's_area_A2": 30.6, "the_boundary's_plane_is": "no mirror or glide plane", "disturbed_atoms_per_nm2": 39.2, "net_bonds_missing_per_nm2": 26.1, "shortest_distances_A": {"bicrystal": {"Rh–Rh": 2.52}, "bulk": {"Rh–Rh": 2.69}}}, "its_electrons": {"method": "r²SCAN", "percent_reflected_at_0.15_eV_below_the_Fermi_level_at_it_and_0.15_eV_above": [51, 50, 50], "least_and_most_Bader_charge_e": {"between_the_crystals": {"Rh": [-0.01, 0.02]}, "in_the_lower_crystal": {"Rh": 0.0}}}, "structure": {"repeat_in_the_plane_A": [[4.6548, 0.0, 0.0], [0.0, 6.5829, 0.0]], "lower_crystal": {"fills_the_heights_below_A": 3.745, "vectors_A": [[-1.5516, -2.1943, 0.0], [3.1032, -2.1943, 0.0], [-0.7758, 2.1943, 1.3437]], "atoms_A": [["Rh", 0.388, 5.486, 5.761]]}, "atoms_between_A": [["Rh", 1.163, 3.292, 4.403], ["Rh", 4.267, 1.098, 4.403], ["Rh", 2.716, 5.486, 4.422], ["Rh", 0.388, 5.486, 5.774], ["Rh", 3.489, 3.293, 5.758], ["Rh", 1.942, 1.097, 5.758], ["Rh", 4.269, 1.095, 7.084], ["Rh", 1.163, 3.295, 7.083], ["Rh", 2.716, 5.487, 7.106], ["Rh", 1.933, 1.098, 8.427], ["Rh", 3.499, 3.294, 8.426], ["Rh", 0.388, 5.487, 8.481], ["Rh", 4.263, 1.077, 9.779], ["Rh", 1.17, 3.315, 9.778], ["Rh", 2.716, 5.488, 9.821], ["Rh", 1.936, 1.116, 11.061], ["Rh", 3.497, 3.277, 11.061], ["Rh", 0.388, 5.488, 11.258], ["Rh", 4.239, 1.147, 12.433], ["Rh", 1.194, 3.248, 12.433], ["Rh", 3.522, 4.438, 13.299], ["Rh", 1.912, 6.538, 13.299], ["Rh", 2.716, 2.197, 14.474], ["Rh", 1.17, 4.408, 14.671], ["Rh", 4.263, 6.57, 14.67], ["Rh", 0.388, 2.198, 15.911], ["Rh", 3.497, 4.37, 15.953], ["Rh", 1.935, 0.026, 15.953], ["Rh", 2.716, 2.198, 17.25], ["Rh", 1.172, 4.392, 17.305], ["Rh", 4.26, 0.005, 17.305], ["Rh", 0.388, 2.199, 18.625], ["Rh", 3.49, 4.39, 18.649], ["Rh", 1.941, 0.007, 18.648], ["Rh", 4.27, 0.006, 19.974], ["Rh", 2.716, 2.199, 19.958], ["Rh", 1.161, 4.392, 19.974], ["Rh", 1.94, 0.005, 21.329], ["Rh", 0.388, 2.199, 21.31], ["Rh", 3.491, 4.394, 21.329]], "upper_crystal": {"fills_the_heights_above_A": 21.986, "vectors_A": [[1.5516, -2.1943, 0.0], [3.1032, 2.1943, 0.0], [-2.3274, 0.0, 1.3437]], "atoms_A": [["Rh", 1.939, 6.588, 18.627]]}}, "notes_on_the_results": {"doubts": ["In the transmission's longer slab r²SCAN leaves a force of 0.11 eV/Å on a relaxed atom."]}, "run_times": ["r²SCAN relaxation between two leads, in our DFT code (70 atoms): 11 s on one H200.", "r²SCAN transmission in our DFT code (106 atoms): 238 s on one H200.", "PBEsol transmission in our DFT code (106 atoms): 180 s on one H200.", "LAK transmission in our DFT code (106 atoms): 298 s on one H200."]}